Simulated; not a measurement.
{"fragment": "C", "formula": "C", "face": "tetragonal MoSi₂(112)", "about": "Part of a network of reactions for the thermal atomic layer deposition of MoSi2 on itself. The slab was cut from the crystal at rev-vdW-DF2's lattice (a = 3.215, c = 7.867 Å), and is 8.3 Å thick, with its lowest 57% of atoms held and Si outermost. In rev-vdW-DF2 it had the lowest surface energy of 19 endings of 9 low-index faces that aren't polar, each in its smallest cell, at chemical potentials midway between those of the film's equilibria with its two neighbouring solids. In rev-vdW-DF2's tests of this slab with Cl, CO and an adatom, a finer k-mesh than the energies' moved an energy of adsorption by up to 0.02 eV (1.8%), a wider cell (where the site was the same) by 0.03 eV (2.3%), and more held layers by 0.09 eV (7.4%), where the percentages are of those energies' mean size. Its outer atoms shift off their symmetric places, in patterns that lie within 0.02 eV a cell of one another. The film is taken to be this form of the crystal, though it may grow in another, or be amorphous.", "method": "Plane-wave PAW DFT. rev-vdW-DF2 made the structures and vibrations, from starts that learned potentials proposed, and r²SCAN+rVV10, optB88-vdW and RPBE are single points on those structures. optB88-vdW is close kin to rev-vdW-DF2, so their agreement shows little, and RPBE has no dispersion, so it binds large fragments too weakly. A star marks what is adsorbed. Each fragment is alone in its cell on a clean face, where a film that grows is crowded and rough. Energies are electronic, with no zero-point energy unless they say so. The slab is Mo24Si60, with its lowest 48 atoms held, in a cell of 1.24 nm² by 22.5 Å, with a dipole correction. Its k-mesh is 2×2 shifted for structures and 3×3 for energies, which are extrapolated from a Gaussian smearing of 0.2 eV. Each energy had a search for lower electronic states. rev-vdW-DF2's also tested for a magnet, and the other methods have spin only where it found one. Free molecules and solids were relaxed in rev-vdW-DF2 too, in cells and meshes of their own, and each method has one cutoff for them and the slab. Atoms count as bonded within 1.22 times the sum of their covalent radii plus 0.1 Å, and hollows of different stacking aren't told apart. Wavenumbers are with the slab held still, so by the reduced mass the stretch of a bond to one of its atoms is too low, by up to about half where that atom is much the lighter.", "search": "The learned potential PET-MAD relaxed 32 starts, which were made by docking it at random sites. Another learned potential relaxed 48 more starts. DFT relaxed 4 of the proposed structures.", "known_errors": ["Against 9 binding energies of H, O and small molecules on Ru, Rh and Ir, derived from measurements, the mean absolute error was 0.33 eV (29% of the mean size) in rev-vdW-DF2, 0.49 (43%) in r²SCAN+rVV10, 0.33 (29%) in optB88-vdW and 0.29 (25%) in RPBE. In rev-vdW-DF2, all of them were too strong. RPBE's error is mostly that of NH₃ and two alkanes, which it binds too weakly or not at all. In rev-vdW-DF2, 7 differences between them of over 0.2 eV (0.61 on average) were 25% off, and 100% had the right sign. So rev-vdW-DF2 missed our pass mark (0.2 eV and 25%, with differences under 50% off and 85% right in sign). Trends between faces are barely tested. No measured case had a halogen, a precursor or a large ligand, or was on Mo or a compound.", "A random 75 early fragments were searched again, about three times as hard and from another seed. In rev-vdW-DF2 that found a state over 0.1 eV lower (3% of a mean formation energy) in 6 of them, by at most 0.8 eV. The larger ones among them had had about 50 to 65 starts on PET-MAD, where later ones have 112."], "formation_energy_eV": {"reaction": "CH4(g) → C* + 2 H2(g)", "rev-vdW-DF2": 2.27, "r²SCAN+rVV10": 2.5, "optB88-vdW": 2.21, "RPBE": 2.59, "range": "0.38 eV, 16% of their mean size (0.29 eV without RPBE)", "signs": "agree"}, "in_rev-vdW-DF2": {"bonded": "C to 1 Mo and 2 Si", "bonds_to_the_slab_Å": {"C1–Si(s)": [1.78, 1.8], "C1–Mo(s)": [2.12]}, "bader_charge_e": -1.96, "work_function_eV": {"clean": 4.58, "with_it": 4.67}, "d_band_centre_of_the_bonded_atoms_when_clean_eV": -0.28, "largest_move_of_a_slab_atom_Å": 0.52, "wavenumbers_cm-1": "395 507 815", "poses_and_their_eV_above_it_on_the_structures_mesh": [["C to 1 Mo and 2 Si", 0.0], ["C to 3 Si", 0.64], ["C to 1 Mo and 4 Si", 0.67]], "structure_Å": "C1 0.00 0.00 0.49; Mo(s) -0.11 -1.39 -1.11; Si(s) -1.10 1.09 -0.40; Si(s) 1.77 0.11 0.19"}, "doubts": ["Some of these results are doubtful; see the notes after them."], "notes_on_the_results": {"doubts": ["It moves distant atoms of the slab by up to 0.43 Å, so its energy may include a change of the face itself."]}, "run_times": ["a search for a fragment's poses with the learned potential PET-MAD (85 atoms): 80 s on 16 vCPUs (Intel Xeon).", "relaxations with a learned potential, and not DFT (85 atoms): 3 s on one shared H100.", "rev-vdW-DF2 relaxation of a slab, 5 runs (84 to 85 atoms): 23 to 77 s each on 16 vCPUs (AMD EPYC).", "rev-vdW-DF2 single point on a slab, with a search for lower electronic states, 3 runs (84 to 85 atoms): 14 to 252 s each on 16 vCPUs (AMD EPYC).", "r²SCAN+rVV10 single point on a slab, with a search for lower electronic states, 2 runs (84 to 85 atoms): 67 to 96 s each on 16 vCPUs (AMD EPYC).", "optB88-vdW single point on a slab, with a search for lower electronic states, 2 runs (84 to 85 atoms): 36 to 51 s each on 16 vCPUs (AMD EPYC).", "RPBE single point on a slab, with a search for lower electronic states, 2 runs (84 to 85 atoms): 15 to 28 s each on 16 vCPUs (AMD EPYC).", "rev-vdW-DF2 force constants of an adsorbate by finite differences in the DFT code (85 atoms): 78 s on 16 vCPUs (AMD EPYC)."]}